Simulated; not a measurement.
{"formula": "Mn2FeGe", "space_group": "F-43m", "property": "altermagnetism and spin splitting", "method": {"name": "r²SCAN", "program": "dft", "known_error": "Its classing of a given order agreed with a second analysis for all 137 antiferromagnets in our tests, so it is as sure as the calculated order and structure."}, "notes": ["The remaining notes are on the crystal's structure and ground state.", "r²SCAN puts the magnetic metals Cr, Fe and Co too low in energy beside many of their compounds, so one that has been made can seem unstable, most of all where that element is among its competing phases.", "r²SCAN can give a metal moments that are too large, or that the real one lacks, and can choose the wrong order.", "r²SCAN's large moments on Mn made several metals' volumes over 5% too large in our tests."], "caution": "The crystal's structure or ground state is in some doubt; see the notes after the results.", "values": {"is_altermagnet": false, "largest_spin_moment_within_a_sphere_μB": 3.26}, "structure": {"cell": {"a": 5.907}, "sites": [["Mn", "4a", 0, 0, 0], ["Mn", "4c", 0.25, 0.25, 0.25], ["Fe", "4b", 0.5, 0.5, 0.5], ["Ge", "4d", 0.75, 0.75, 0.75]], "relaxed_in": "r²SCAN", "starting_structure": "a calculated one from the Open Quantum Materials Database"}, "ground_state": {"method": "r²SCAN", "program": "dft", "energy_above_hull_meV_per_atom": 88, "magnetic_order": "antiferromagnetic"}, "notes_on_the_results": {"notes": ["In the calculated order, spins are opposed in 1/4 of the Fe–Mn2 pairs at 2.56 Å and in 3/4 of the Mn1–Mn2 pairs at 2.56 Å. An element's sites are numbered as they come in the structure. The real crystal's pattern can be another.", "It isn't an altermagnet, since a translation takes one spin's atoms to the other's, which makes the two spins' bands the same at every k-point. None of the orders that were searched is one.", "The remaining notes are on the crystal's structure and ground state.", "Another structure of this formula, one built by analogy with a form of Co₂FeGe, in space group Fm-3m, lies 25 meV per atom below the crystal.", "In its magnetic order, a distortion strains the crystal by up to 1.7% and shifts atoms by up to 0.03 Å, which is averaged out in the structure that is given."]}}